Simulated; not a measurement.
{"series": "CCCHCCF2* → CCCHCCF* + F*, on the clean faces of conductors", "what_changes": "the face", "about": "These values are gathered from the members' own records, and the series may have further members that aren't given here. A pair of members is compared in the methods that have both. The methods disagree on it if two put it in opposite orders, each by more than any stated margin, and it's otherwise too close to tell if one is within that margin. Signs are counted likewise. A percentage is null where the mean size is within the margin. Agreement between methods doesn't show that they're right.", "quantities": [{"quantity": "the reaction's energy, in eV", "methods_and_checks": ["Plane-wave PAW DFT. rev-vdW-DF2 made the structures and vibrations, from starts that learned potentials proposed, and r²SCAN+rVV10, optB88-vdW and RPBE are single points on those structures. optB88-vdW is close kin to rev-vdW-DF2, so their agreement shows little, and RPBE has no dispersion, so it binds large fragments too weakly. A star marks what is adsorbed. Each fragment is alone in its cell on a clean face, where a film that grows is crowded and rough. Energies are electronic, with no zero-point energy unless they say so. Against 9 binding energies of H, O and small molecules on Ru, Rh and Ir, derived from measurements, the mean absolute error was 0.33 eV (29% of the mean size) in rev-vdW-DF2, 0.49 (43%) in r²SCAN+rVV10, 0.33 (29%) in optB88-vdW and 0.29 (25%) in RPBE. In rev-vdW-DF2, all of them were too strong. RPBE's error is mostly that of NH₃ and two alkanes, which it binds too weakly or not at all. In rev-vdW-DF2, 7 differences between them of over 0.2 eV (0.61 on average) were 25% off, and 100% had the right sign. So rev-vdW-DF2 missed our pass mark (0.2 eV and 25%, with differences under 50% off and 85% right in sign). Trends between faces are barely tested. No measured case had a halogen, a precursor or a large ligand, or was on Mo or a compound."], "members": [{"member": "θ-CuAl₂(001)", "rev-vdW-DF2": -1.9, "r²SCAN+rVV10": -1.97, "optB88-vdW": -2.08, "RPBE": -2.2}, {"member": "θ-CuAl₂(101)", "rev-vdW-DF2": -1.42, "r²SCAN+rVV10": -1.61, "optB88-vdW": -1.5, "RPBE": -1.49}], "agreement": {"margin": 0.05, "all methods but RPBE": {"on_each_member's_sign": {"agree": 2, "disagree": 0}, "on_each_pair's_order": {"agree": 1, "disagree": 0}}, "all methods": {"on_each_member's_sign": {"agree": 2, "disagree": 0}, "on_each_pair's_order": {"agree": 1, "disagree": 0}}, "r²SCAN+rVV10 against rev-vdW-DF2": {"on_each_member's_sign": {"agree": 2, "disagree": 0}, "on_each_pair's_order": {"agree": 1, "disagree": 0}, "mean_difference": -0.13, "mean_absolute_difference_as_percent_of_the_mean_size": 7.8, "mean_absolute_difference_in_changes_between_members_as_percent_of_their_mean_size": 25.0}, "optB88-vdW against rev-vdW-DF2": {"on_each_member's_sign": {"agree": 2, "disagree": 0}, "on_each_pair's_order": {"agree": 1, "disagree": 0}, "mean_difference": -0.13, "mean_absolute_difference_as_percent_of_the_mean_size": 7.8, "mean_absolute_difference_in_changes_between_members_as_percent_of_their_mean_size": 20.8}, "RPBE against rev-vdW-DF2": {"on_each_member's_sign": {"agree": 2, "disagree": 0}, "on_each_pair's_order": {"agree": 1, "disagree": 0}, "mean_difference": -0.185, "mean_absolute_difference_as_percent_of_the_mean_size": 11.1, "mean_absolute_difference_in_changes_between_members_as_percent_of_their_mean_size": 47.9}}}, {"quantity": "the barrier, as the rise from the reactants to the highest of them, the top and the products, in eV", "methods_and_checks": ["Plane-wave PAW DFT. rev-vdW-DF2 made the structures and vibrations, from starts that learned potentials proposed, and r²SCAN+rVV10, optB88-vdW and RPBE are single points on those structures. optB88-vdW is close kin to rev-vdW-DF2, so their agreement shows little, and RPBE has no dispersion, so it binds large fragments too weakly. A star marks what is adsorbed. Each fragment is alone in its cell on a clean face, where a film that grows is crowded and rough. Energies are electronic, with no zero-point energy unless they say so. Against 15 barriers of small molecules on Ru, Rh, Ir and NiAl, derived from measurements (three are those of functionals that match molecular beams, one of them RPBE), the mean absolute error was 0.41 eV (46% of the mean size) in rev-vdW-DF2, 0.50 (55%) in r²SCAN+rVV10, 0.35 (39%) in optB88-vdW and 0.16 (18%) in RPBE. On average rev-vdW-DF2 put the 7 from the gas 0.56 eV (77%) too low, the 5 splittings on the surface 0.29 eV (31%) too low and the 3 recombinations 0.28 eV (22%) too high. In rev-vdW-DF2, 29 differences between them of over 0.2 eV (0.87 on average) were 58% off, and 86% had the right sign. So rev-vdW-DF2 missed our pass mark (0.2 eV and 25%, with differences under 50% off and 85% right in sign). RPBE met it. Trends between faces are barely tested. No measured case had a halogen, a precursor or a large ligand, or was on Mo or a silicide."], "members": [{"member": "θ-CuAl₂(001)", "rev-vdW-DF2": 0.27, "r²SCAN+rVV10": 0.33, "optB88-vdW": 0.25, "RPBE": 0.32}, {"member": "θ-CuAl₂(101)", "note": "On a rigid slab the saddle has no imaginary mode, so its lowest one is left out of the rates.", "rev-vdW-DF2": 0.57, "r²SCAN+rVV10": 0.54, "optB88-vdW": 0.59, "RPBE": 0.55}], "agreement": {"margin": 0.05, "all methods but RPBE": {"on_each_member's_sign": {"agree": 2, "disagree": 0}, "on_each_pair's_order": {"agree": 1, "disagree": 0}}, "all methods": {"on_each_member's_sign": {"agree": 2, "disagree": 0}, "on_each_pair's_order": {"agree": 1, "disagree": 0}}, "r²SCAN+rVV10 against rev-vdW-DF2": {"on_each_member's_sign": {"agree": 2, "disagree": 0}, "on_each_pair's_order": {"agree": 1, "disagree": 0}, "mean_difference": 0.015, "mean_absolute_difference_as_percent_of_the_mean_size": 10.7, "mean_absolute_difference_in_changes_between_members_as_percent_of_their_mean_size": 30.0}, "optB88-vdW against rev-vdW-DF2": {"on_each_member's_sign": {"agree": 2, "disagree": 0}, "on_each_pair's_order": {"agree": 1, "disagree": 0}, "mean_difference": 0.0, "mean_absolute_difference_as_percent_of_the_mean_size": 4.8, "mean_absolute_difference_in_changes_between_members_as_percent_of_their_mean_size": 13.3}, "RPBE against rev-vdW-DF2": {"on_each_member's_sign": {"agree": 2, "disagree": 0}, "on_each_pair's_order": {"agree": 1, "disagree": 0}, "mean_difference": 0.015, "mean_absolute_difference_as_percent_of_the_mean_size": 8.3, "mean_absolute_difference_in_changes_between_members_as_percent_of_their_mean_size": 23.3}}}]}